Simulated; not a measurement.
{"formula": "SrMgAgZn", "space_group": "R3m", "property": "orbital make-up of the electronic states", "method": {"name": "r²SCAN, with Löwdin's projections of the states", "program": "our DFT code", "known_error": "In our tests on 61 crystals, our DFT code and VASP agreed within 0.05 eV on a centre and 1 point on a share nine times in ten, but another choice of orbitals often changes a share by 10 to 60% of itself, and typically moves a centre by 0.1 eV, or by 0.3 for an early metal's d and 0.7 for a metal's p."}, "notes": ["Our DFT code projects the states on free atoms' orbitals, made orthogonal by Löwdin's method, and our own script averages over energy, so counts and shares are approximate.", "A shell's centre is the mean energy of the middle 80% of its filled states, over all its element's atoms, and its marks are the means around their 10% and 90% points. Its count includes its share of the bonds, so a formally empty shell has one too.", "In our tests against measurement (in arXiv:1505.05245 and arXiv:2007.11150), r²SCAN put the d states of Zn and Cd 1.6 to 3.2 eV too high.", "Energies are from the Fermi level, and states are counted down to −12 eV, or −17 for Zn 3d. A shell may have gaps between its marks, so its centre is a mean and needn't be a level. Weight in a distant band can pull a mark far out, and the centre too.", "Densities of states are of both spins, and are converged to about 5%, except beside narrow peaks and in dips. Those at the Fermi level are averaged over about 0.1 eV, so beside a steep edge they take in its tail.", "The empty d shell of Sr is projected on for the shares, and not for the counts.", "The d shell of Sr is wide enough to take in part of the neighbours' states, so its weight at the Fermi level can be too high."], "caution": "Some of these results are doubtful; see the notes after them.", "structure": {"cell": {"a": 4.697, "c": 16.311}, "sites": [["Sr", "3a", 0, 0, 0], ["Mg", "3a", 0, 0, 0.4975], ["Ag", "3a", 0, 0, 0.8062], ["Zn", "3a", 0, 0, 0.1959]], "relaxed_in": "r²SCAN", "starting_structure": "a calculated one from the Alexandria database"}, "values": {"filled_shells": {"Ag 4d": {"electrons_per_atom": 9.9, "centre_eV": -5.23, "lower_mark_eV": -5.7, "upper_mark_eV": -4.9}, "Zn 3d": {"electrons_per_atom": 10.0, "centre_eV": -7.46, "lower_mark_eV": -7.5, "upper_mark_eV": -7.4}}, "states_at_the_fermi_level_per_eV_per_atom": 0.52, "mean_states_per_eV_per_atom_in_ranges_from_the_fermi_level": {"−1.5 to 0 eV": 0.41, "−0.3 to 0 eV": 0.52, "0 to 0.3 eV": 0.53, "0 to 1.5 eV": 0.55}, "shares_at_the_fermi_level_percent": {"Sr 4d": 32, "Ag 4d": 1, "the rest": 66}, "states_at_the_fermi_level_per_eV_per_atom_of_its_element": {"Sr 4d": 0.66, "Ag 4d": 0.031, "Zn 3d": 0.004}}, "ground_state": {"method": "r²SCAN", "program": "our DFT code", "energy_above_hull_meV_per_atom": 41, "magnetic_order": "none"}, "notes_on_the_results": {"notes": ["Within 1.5 eV of the Fermi level the density of states, per eV and atom and averaged over about 0.1 eV, is highest (0.71) at +0.70 eV. Within 1.5 eV of the Fermi level it is lowest (0.33) at −1.45 eV.", "The rest of the states lies in shells that aren't named, such as most elements' outer s, or in no orbital, as between the atoms. At the Fermi level it is so large that the named shells are a poor description. Most metals' empty p shells aren't projected on, so their neighbours' counts and shares take in part of that weight."]}, "run_times": {"this_property": ["Our DFT code, r²SCAN single point with density of states, 2 runs (4 atoms, 9×9×9 k-mesh, 17×17×17 k-mesh for the density of states): 13 to 15 s each on 16 vCPUs (AMD EPYC).", "Of these, the runs added for the analysis of the shells (methods run: r²SCAN) used 3.5 vCPU-minutes.", "Of these, the runs added for the analysis of the Fermi level (methods run: r²SCAN) used 4.0 vCPU-minutes.", "A calculation may also rest on runs that weren't added for it."]}}